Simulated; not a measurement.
{"formula": "Ni2Rh", "space_group": "Immm", "property": "optical response and colour of a metal", "method": {"name": "r²SCAN", "program": "dft", "known_error": "In our tests on 21 metals, its reflectance near 633 nm missed the measured one by 4 percentage points in the median, but by 19 to 28 in copper, TiN and AuAl₂, and in an earlier test by 38 in VN."}, "notes": ["The spectrum is that of independent particles, without local fields or spin–orbit coupling. The free electrons' damping isn't calculated, but taken as 0.1 eV. The transitions between bands are smeared by 0.1 eV, and their lifetimes, which would smooth peaks and dips, are left out.", "A reflectance is a flat surface's at normal incidence, and the colour is that of its mirror reflection in daylight. They and ε are means over polarisations. The film is free-standing and has that mean ε, and the sunlight is AM1.5G. The sphere is far smaller than the wavelength, and a value for a range is a mean over photon energy.", "These are the figures of the magnetic order that is given, and can change much with that order. The plasma energy and colour can be far off if the moments are false.", "The lowest plasmon is taken as the first energy at which ε₁ rises through zero with an ε₂ under 2, or under 5 if that zero is sharp.", "The remaining notes are on the crystal's structure and ground state.", "r²SCAN can give a metal moments that are too large, or that the real one lacks, and can choose the wrong order."], "caution": "The crystal's structure or ground state is in some doubt; see the notes after the results.", "structure": {"cell": {"a": 2.591, "b": 3.582, "c": 7.647}, "sites": [["Ni", "4i", 0, 0, 0.3317], ["Rh", "2a", 0, 0, 0]], "relaxed_in": "r²SCAN", "starting_structure": "a calculated one, made by putting other elements into a structure from the Materials Project or the Crystallography Open Database and relaxing it with the learned potential PET-OMat"}, "values": {"unscreened_plasma_energy_of_free_electrons_eV": 6.11, "least_unscreened_plasma_energy_over_polarisations_eV": 5.54, "polarisation_of_plasmon_and_onset": "along a", "lowest_plasmon_eV": null, "interband_onset_eV": null, "reflectance_percent": {"450 nm": 70, "550 nm": 69, "633 nm": 71, "650 nm": 71}, "permittivity_at_633_nm": {"ε1": -16, "ε2": 28}, "interband_ε2": {"0.5 eV": 105, "0.75 eV": 80, "1 eV": 56, "1.25 eV": 47, "1.5 eV": 39, "2 eV": 27, "3 eV": 13, "5 eV": 4.7}, "plasmonic_quality_−ε1/ε2_at_633_nm": 0.57, "colour_CIELAB": {"L*": 87, "a*": 1, "b*": 0, "C*": 1}, "sunlight_absorbed_by_an_opaque_piece_percent": 26, "daylight_through_a_10_nm_film_percent": 15, "width_of_hyperbolic_range_eV": 0.0, "absorption_of_a_small_sphere_in_water_um2_per_um3": {"400 to 700 nm": 10, "700 to 1350 nm": 2.8}, "mean_interband_ε2_from_800_to_2500_nm": 62}, "ground_state": {"method": "r²SCAN", "program": "dft", "energy_above_hull_meV_per_atom": 6, "magnetic_order": "ferromagnetic"}, "notes_on_the_results": {"notes": ["The free electrons' plasma energy is 6.11 eV (6.8 along a, 5.9 along b and 5.5 along c). The plasmon is given for light polarised along a, where the crystal conducts best. That polarisation's ε₁ first rises through zero at 8.20 eV, but with an ε₂ of 2.5 that is too damped to count as a plasmon. With such a loss a zero counts only if its width is under a fifth of its energy, and this one's width is 3.55 eV. That polarisation has no plasmon up to 24 eV.", "For light polarised along a, the ε₂ of the transitions between bands is already over 1 at 0.3 eV, the lowest energy that is looked at, so no onset is given.", "At 633 nm, depending on the polarisation, it reflects 72% along a, 71% along b and 70% along c, a contrast of 2 points.", "The absorption of a small sphere of it in water has no strong, clear peak between 0.5 and 5 eV, but rises to 113 μm² per μm³ by 5 eV. The sphere's plasmon needs ε₁ near −3.5 and a small ε₂.", "The remaining notes are on the crystal's structure and ground state.", "The ground state leaves out spin–orbit coupling, which is strong on Rh, and can change or remove the moments, and with them the order and any gap."]}, "run_times": {"this_property": ["r²SCAN single point with independent-particle optics (3 atoms, 6,000 k-points, 58 bands, k·p interpolation between the k-points, spin-polarised): 65 s on 16 vCPUs (AMD EPYC)."]}}